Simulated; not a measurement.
{"material": "amorphous Al₇₃La₁₆Ti₁₁ oxide", "nominal_atomic_percent": {"Al": 28.57, "La": 6.26, "O": 60.86, "Ti": 4.31}, "how_its_cells_were_made": "The learned potential PET-MAD-S 1.6 cooled 6 melts of about 98 atoms (starting temperature 3000 to 3300 K) at 65 to 73 K/ps, with its pressure corrected to DFT's, to 45% of their starting temperature, and then to 300 K in a few ps. VASP, in r²SCAN+rVV10 without spin, then relaxed each glass's atoms and volume at 0 K. Springs kept the hot anions from pairing. So fast a quench leaves more disorder than a real glass has, and the composition may really crystallise or unmix.", "cells": 6, "density": {"method": "The volume that VASP's r²SCAN+rVV10 gave after the learned potential's quench.", "known_error": "It was 4% from the measured density (root mean square) in 45 oxide glasses and dense films.", "g_per_cm3": 3.99}, "thermal_conductivity": {"method": "Calculated by the harmonic theory of Allen and Feldman, in r²SCAN+rVV10 without spin, by our plane-wave PAW DFT code. That relaxed each cell's atoms again at its volume, to 0.003 eV/Å, and found its force constants by perturbation theory, at 500 eV and Γ. They were interpolated to 4×4×4 wavevectors, with the long-ranged forces of the Born charges. A mode's diffusivity sums its couplings to the others by the heat flux, and we gave that sum's delta function a Gaussian's standard deviation of 1.3 to 1.4 meV, which is four spacings of the lower half of the modes. The modes have Bose–Einstein statistics, and the structure is frozen at every temperature. Anharmonicity, the long free paths of sound waves, any electrons' heat and a film's interfaces are left out.", "known_error": "It usually reads low, and it failed its check on films. For about 55 bulk oxide glasses at room temperature, it gave a median 0.8 of the measured value, and 0.65 to 1.1 for eight in ten. About a quarter of those were measured as diffusivities, which we multiplied by our own heat capacities. For 19 oxide and nitride films the median was 0.8 too, but that range was 0.5 to 1.6, and it predicted the changes between one laboratory's films no better than assuming none. In–Zn and In–Ga–Zn oxides read 0.45 to 0.75, and no oxide of Hf or Zr could be checked. Other temperatures are nearly unchecked, and the cold values can be much lower still, as Si₃N₄'s was at 100 K.", "numerical_tests": "In tests on three to fourteen oxide cells each, other k-points, a higher cutoff or HSE06 moved the value at 300 K by under 2%. Twice the atoms moved Al₂O₃'s by 2%, and SiO₂'s by −1 ± 8%. VASP's force constants, with our own sum, agreed within 3% in two cells.", "at_300_k_w_per_m_k": 1.12, "its_standard_error_over_the_cells": 0.02, "by_cell_at_300_k_w_per_m_k": {"1": 1.12, "2": 1.11, "3": 1.05, "4": 1.16, "5": 1.11, "6": 1.17}, "thermal_diffusivity_at_300_k_mm2_per_s": 0.465, "by_temperature_w_per_m_k": {"100 K": 0.446, "150 K": 0.69, "200 K": 0.879, "250 K": 1.02, "300 K": 1.12, "400 K": 1.25, "500 K": 1.33, "600 K": 1.37}}, "minimum_thermal_conductivity": {"method": "Cahill and Pohl's formula, for comparison, with the speeds of sound from Voigt's averages of VASP's r²SCAN+rVV10 elastic constants. For those a learned potential proposed how the ions follow a strain.", "known_error": "For about 75 oxides and nitrides, the value at 300 K was a median 1.0 times the measured one, and 0.7 to 1.6 for eight in ten. Such cells' Young's moduli average about a fifth under the measured ones, so the speeds are probably a tenth low.", "longitudinal_and_transverse_speeds_km_per_s": [6.62, 3.61], "at_300_k_w_per_m_k": 1.2, "at_high_temperature_w_per_m_k": 1.5}, "thermodynamics": {"method": "Our harmonic sums over the same r²SCAN+rVV10 modes of our DFT code, at constant volume.", "known_error": "They weren't checked against measurements. They leave out anharmonicity, expansion, the glass transition and the configurational entropy.", "heat_capacity_j_per_g_k": {"100 K": 0.202, "150 K": 0.332, "200 K": 0.444, "250 K": 0.534, "300 K": 0.604, "400 K": 0.698, "500 K": 0.754, "600 K": 0.789}, "vibrational_entropy_at_300_k_j_per_k_and_mole_of_atoms": 15.5, "zero_point_energy_mev_per_atom": 82.9}, "vibrations": {"method": "Our sums over the same harmonic r²SCAN+rVV10 modes and Allen–Feldman diffusivities of our DFT code, with the cells pooled. A participation ratio is 1 where all atoms share a mode's energy equally.", "known_error": "They weren't checked against measurements. In four cells of various glasses, VASP's wavenumbers agreed within about 5 cm⁻¹ (root mean square). So small a cell describes the lowest band poorly, and overstates a localised mode's participation ratio.", "columns": ["per cent of the modes", "their mean diffusivity in mm²/s", "per cent of the conductivity at 300 K", "their mean participation ratio at Γ", "per cent of the infrared intensity at Γ, by the Born charges of every cell"], "by_wavenumber_per_cm": {"0 to 100": [5.1, 0.669, 10.6, 0.1, 1.1], "100 to 200": [12.8, 0.545, 21.0, 0.37, 4.5], "200 to 300": [15.1, 0.525, 22.2, 0.48, 7.0], "300 to 400": [14.7, 0.482, 17.8, 0.48, 11.5], "400 to 500": [12.5, 0.436, 12.0, 0.44, 13.7], "500 to 600": [11.0, 0.359, 7.2, 0.39, 16.6], "600 to 700": [10.2, 0.299, 4.6, 0.35, 18.1], "700 to 800": [9.3, 0.25, 2.7, 0.27, 16.6], "800 to 900": [6.8, 0.248, 1.6, 0.2, 7.9], "900 to 1000": [2.6, 0.178, 0.3, 0.08, 3.0], "1000 to 1100": [0.1, 0.004, 0.0, 0.02, 0.0]}}, "dielectric_response": {"method": "Perturbation theory in r²SCAN+rVV10 by our DFT code, on a shifted 2×2×2 mesh, with the ions' part from the harmonic modes at Γ. One soft mode can dominate that part in a cell, so these are medians over every cell.", "known_error": "These weren't themselves checked against measurements. In 356 oxide cells both constants were a median 2% above those of a method in VASP, whose static constant erred by about 25% against measured oxides. That one was 1.6 to 1.8 times too high for five of nine films with much La or Zr, and only 0.4 to 0.6 of the four highest measured constants, those of Nb₂O₅, SrTa₂O₆, LaLuO₃ and a bismuth borate.", "electronic_dielectric_constant": 3.39, "static_dielectric_constant": 14.0, "mean_born_charges_e": {"Al": 2.84, "La": 4.01, "O": -2.05, "Ti": 4.29}}, "run_times": ["r²SCAN+rVV10 relaxation, perturbation theory with a field and Allen–Feldman sums in our DFT code, 6 runs (97 to 102 atoms): 304 to 430 s each on 16 vCPUs (AMD EPYC)."]}